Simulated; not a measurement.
{"material": "amorphous Si₂N₂O", "defect": "interstitial Cu", "method": "These results are calculated by density functional theory, in the hybrid HSE06 unless a key names another functional. The film is modelled by 6 periodic cells, with no surface, which were chosen from 32 for a low energy, a wide gap and few dangling bonds. First the learned potential PET-MAD-S 1.6 quenched 1 from the melt at about 60 K/ps, with springs to keep hot anions from pairing; learned NEP potentials quenched 5 from the melt at about 4 K/ps and a chosen density, with springs against gas molecules, and the learned PET-MAD-S 1.6 annealed those. r²SCAN then aged each by keeping whichever of over 100 local disturbances lowered it, and r²SCAN+rVV10 relaxed it to zero stress. Plain r²SCAN then relaxed its atoms once more. Each site is a random hollow of a cell. The film only relaxes about the defect, and isn't melted or annealed with it, so an impurity that was there during growth may be bonded otherwise. The search can move the defect by a bond or more, and to another place at each charge. Our plane-wave PAW DFT code relaxed each charge at fixed volume and spin, first in r²SCAN (500 eV) from distorted starts and from the neighbouring charges' structures, and then in HSE06 (450 eV) from the best of those, at the k-point (¼, ¼, ¼), with Γ too for the band edges. Spin–orbit coupling and zero-point motion are left out. Charged cells have Kumagai and Oba's correction, and vertical levels that of Gake et al., both in our own code, with the film's dielectric constants from perturbation theory in r²SCAN, at Γ in one to three of its cells.", "known_error": "In our tests, mostly on vacancies, H and main-group guests in oxides and nitrides, a site's thermodynamic level in HSE06 moved by 0.05 eV in VASP at the same structures (root mean square), by 0.2 in a cell four times as large, and by 0.2 with 60% more starts, which moved a mean of six sites by 0.1. Most hardly moved, and a few by 1 eV or more. Those starts moved HSE06's vertical levels by 0.4 eV, and formation energies in both HSE06 and r²SCAN by 0.2, apart from two sites in Si₃N₄. Where we compared them, HSE06's gaps of such cells lay from about 1.5 eV under measured ones (SiO₂ and AlN) to about 1 over (Nb₂O₅), so whether a level near an edge is in a real film's gap isn't settled.", "check_against_measurements": "We found no measured level of an identified defect in an amorphous nitride. In HSE06, eleven vertical levels in amorphous oxides were 0.9 eV from measured absorption, photoemission and detrapping energies (root mean square), which misses our bar of 0.6, though an absorption also has the attraction that these leave out. The error in a change was 1.2 eV, against 2.1 for predicting none. HSE06's thermodynamic levels in two silicate glasses failed against redox potentials in melts: under 80% of pairs were in order, and changes were worse than predicting none. A melt compensates each charge and these cells don't, and the errors follow the defect's charge, by about 1 eV for each unit.", "definitions": "A level is the Fermi level at which two relaxed charges are equal in energy, whatever barrier lies between them. A vertical level keeps the atoms of its first charge, and has no attraction between electron and hole. Each method's edges are its own highest filled and lowest empty levels of the same cell with nothing added. They can be tail states, and they and the film's own traps can lie on the miscoordinated atoms that a fast quench leaves. U is the level at which a charge gains an electron less that at which it loses one. It is given only at sites where every carrier is on or beside the defect, and the spin on the Cu changes in both steps with no bond between anions made or broken, so its mean needn't be the difference of the mean levels. A carrier counts as spread if under about half of it lies in a sphere of 15 atoms' volume. So small a cell can't hold a shallow, hydrogen-like state. A state with no unpaired electron is spin-restricted. Each method has its own state of each charge, which is the lowest that it found, except that one with a spread carrier has to be 0.7 eV lower to count, and one with a carrier trapped elsewhere 0.5 eV. Charges that weren't tried can be lower, as the film itself can trap further carriers. A bond is any contact within 0.45 Å of the covalent radii's sum that no third atom bridges at over 80°. Formation energies have the Fermi level at the method's own valence edge, and exchange atoms with fcc Cu. They leave out what the glass itself gained, where undoing the defect shows a gain. If the Cu held all the change, its formal valence would be the charge. An atom's spin or share is that in its Voronoi cell.", "charges_tried": ["+2", "+1", "0", "−1"], "charges_left_out_as_too_large_for_the_cell": ["+3"], "site": "4 of 6", "place_angstrom": [0.22, 2.45, 7.55], "the_host_cells_atoms_by_number_of_bonds_in_r2scan": {"N": {"2": 1, "3": 42, "4": 1}, "O": {"2": 21, "3": 1}, "Si": {"4": 43, "5": 1}}, "structure_before_relaxing_made_from_the_r2scan_host": {"lattice_angstrom": [[10.914, -0.054, 0.13], [-0.053, 10.966, 0.241], [0.13, 0.241, 10.804]], "positions_angstrom": {"N1": [7.07, 7.89, 7.65], "N2": [8.35, 8.56, 3.06], "N3": [9.15, 5.31, 3.82], "N4": [4.66, 2.95, 1.29], "N5": [0.16, 7.31, 9.92], "N6": [0.18, 7.77, 3.77], "N7": [9.4, 1.36, 2.13], "N8": [4.72, 7.59, 9.45], "N9": [7.15, 4.11, 5.3], "N10": [1.96, 6.48, 0.44], "N11": [10.13, 6.5, 1.86], "N12": [2.48, 6.41, 8.42], "N13": [0.32, 10.53, 9.38], "N14": [7.04, 9.57, 5.29], "N15": [10.69, 0.41, 7.08], "N16": [4.58, 2.88, 9.33], "N17": [0.65, 8.8, 1.21], "N18": [1.11, 5.06, 3.79], "N19": [4.57, 0.67, 7.57], "N20": [6.7, 1.43, 5.86], "N21": [6.26, 9.37, 9.93], "N22": [10.74, 10.15, 3.73], "N23": [9.74, 8.45, 8.15], "N24": [2.72, 9.41, 2.91], "N25": [6.81, 4.29, 10.28], "N26": [9.08, 0.67, 4.9], "N27": [0.22, 2.04, 4.36], "N28": [8.83, 8.58, 10.92], "N29": [4.14, 2.86, 6.56], "N30": [2.09, 1.67, 8.58], "N31": [4.63, 4.91, 4.65], "N32": [6.81, 4.12, 2.55], "N33": [9.22, 5.74, 6.67], "N34": [9.28, 2.9, 6.58], "N35": [4.42, 7.42, 1.33], "N36": [1.86, 0.17, 0.3], "N37": [9.03, 4.03, 0.93], "N38": [4.16, 11.0, 5.42], "N39": [3.83, 0.69, 2.48], "N40": [4.1, 5.25, 10.42], "N41": [7.07, 0.14, 3.15], "N42": [5.15, 9.08, 3.41], "N43": [2.75, 3.19, 3.56], "N44": [4.99, 5.14, 7.8], "O45": [4.12, 9.87, 0.55], "O46": [9.26, 8.27, 5.68], "O47": [2.71, 5.19, 6.16], "O48": [7.08, 1.91, 0.96], "O49": [8.5, 10.62, 9.13], "O50": [2.2, 10.32, 7.25], "O51": [0.53, 4.55, 7.42], "O52": [0.39, 3.21, 2.02], "O53": [0.66, 7.03, 6.59], "O54": [3.16, 6.91, 3.8], "O55": [2.4, 3.08, 10.89], "O56": [7.64, 10.5, 0.95], "O57": [7.62, 6.35, 1.67], "O58": [9.33, 3.99, 8.99], "O59": [6.92, 3.19, 7.84], "O60": [5.27, 2.46, 3.88], "O61": [7.24, 6.82, 5.12], "O62": [8.61, 6.26, 9.69], "O63": [4.64, 9.01, 7.33], "O64": [10.91, 2.27, 10.65], "O65": [2.31, 8.95, 9.78], "O66": [3.49, 5.1, 2.18], "Si67": [10.14, 1.57, 5.9], "Si68": [4.92, 8.69, 10.79], "Si69": [10.18, 0.81, 3.57], "Si70": [3.12, 10.66, 1.51], "Si71": [9.83, 4.28, 7.47], "Si72": [10.1, 2.67, 1.21], "Si73": [4.06, 10.4, 3.85], "Si74": [8.49, 4.71, 10.17], "Si75": [4.24, 4.56, 6.29], "Si76": [7.34, 8.14, 6.09], "Si77": [5.95, 3.99, 4.05], "Si78": [0.45, 7.12, 0.78], "Si79": [3.76, 2.05, 8.1], "Si80": [3.02, 5.13, 3.75], "Si81": [7.46, 0.29, 4.84], "Si82": [9.49, 7.61, 9.65], "Si83": [1.08, 3.31, 3.5], "Si84": [1.27, 9.93, 10.63], "Si85": [4.96, 1.43, 6.0], "Si86": [6.85, 9.4, 3.58], "Si87": [3.91, 3.59, 10.72], "Si88": [3.82, 10.33, 7.02], "Si89": [7.53, 2.85, 6.39], "Si90": [4.01, 2.37, 2.79], "Si91": [1.83, 7.37, 9.63], "Si92": [4.12, 6.09, 8.93], "Si93": [8.19, 5.49, 5.26], "Si94": [9.91, 10.19, 8.44], "Si95": [7.82, 0.76, 1.75], "Si96": [9.74, 8.76, 4.12], "Si97": [0.96, 9.08, 2.88], "Si98": [5.79, 8.5, 8.45], "Si99": [8.3, 4.97, 2.28], "Si100": [8.69, 7.56, 1.66], "Si101": [5.88, 3.93, 8.82], "Si102": [3.5, 6.02, 0.91], "Si103": [1.57, 5.78, 7.13], "Si104": [6.31, 3.32, 1.07], "Si105": [1.55, 1.88, 10.25], "Si106": [3.93, 7.98, 2.88], "Si107": [10.0, 7.32, 6.88], "Si108": [7.79, 9.88, 10.4], "Si109": [1.26, 0.34, 7.84], "Si110": [10.73, 6.05, 3.49], "Cu111": [0.22, 2.45, 7.55]}}, "gap_in_hse06_ev": 4.78, "gap_in_r2scan_ev": 3.81, "levels": [{"charges": "+2/+1", "above_valence_edge_in_hse06_ev": 0.5, "below_conduction_edge_in_hse06_ev": 4.28, "above_valence_edge_in_r2scan_ev": 0.04}, {"charges": "+1/0", "above_valence_edge_in_hse06_ev": 3.47, "below_conduction_edge_in_hse06_ev": 1.31, "above_valence_edge_in_r2scan_ev": 2.71}, {"charges": "0/−1", "above_valence_edge_in_hse06_ev": 2.94, "below_conduction_edge_in_hse06_ev": 1.84, "above_valence_edge_in_r2scan_ev": 2.17}, {"charges": "+1/−1", "above_valence_edge_in_hse06_ev": 3.2, "below_conduction_edge_in_hse06_ev": 1.58, "above_valence_edge_in_r2scan_ev": 2.44}], "vertical_levels": [{"from_charge": "+2", "to_charge": "+1", "above_valence_edge_in_hse06_ev": 1.37, "below_conduction_edge_in_hse06_ev": 3.41}, {"from_charge": "+1", "to_charge": "+2", "above_valence_edge_in_hse06_ev": -0.56, "below_conduction_edge_in_hse06_ev": 5.34, "notes_on_hse06": ["Here it lies within the valence band."]}, {"from_charge": "0", "to_charge": "+1", "above_valence_edge_in_hse06_ev": 2.02, "below_conduction_edge_in_hse06_ev": 2.76}, {"from_charge": "0", "to_charge": "−1", "above_valence_edge_in_hse06_ev": 4.65, "below_conduction_edge_in_hse06_ev": 0.13}, {"from_charge": "−1", "to_charge": "0", "above_valence_edge_in_hse06_ev": 1.66, "below_conduction_edge_in_hse06_ev": 3.12}], "u_by_charge_in_hse06_ev": {"+1": 2.97, "0": -0.53}, "states_in_hse06": [{"charge": "+2", "unpaired_electrons": 1, "carriers": "on or beside the defect", "lowest_of_the_charges_tried_at_fermi_levels": "below 0.50 eV", "formation_energy_in_r2scan_ev": -0.09, "correction_included_in_hse06_ev": 1.44, "bonds_of_the_added_Cu": "N at 1.94, N at 2.01, N at 2.14 Å", "atoms_with_most_spin": [{"atom": "Cu111", "spin": 0.57}, {"atom": "N43", "spin": 0.23, "from_the_added_atom_angstrom": 1.9, "bonds": "Si at 1.68, Si at 1.70, Cu at 1.94 Å"}], "unpaired_electrons_tried_in_either_method": [1], "starts": {"HSE06": 1, "r²SCAN": 21}, "largest_force_ev_per_angstrom": 0.039, "relaxed_positions_of_atoms_that_moved_over_0.15_angstrom": {"N27": [0.36, 1.94, 4.44], "N38": [3.96, 11.1, 5.33], "N39": [4.07, 0.6, 2.32], "N43": [2.63, 2.63, 3.45], "O52": [0.28, 3.32, 2.08], "O54": [3.2, 7.08, 3.87], "O66": [3.37, 5.07, 2.32], "Si80": [3.04, 5.44, 3.89], "Si90": [4.1, 2.27, 2.68], "Cu111": [2.22, 1.23, 4.72]}}, {"charge": "+1", "unpaired_electrons": 0, "carriers": "on or beside the defect", "lowest_of_the_charges_tried_at_fermi_levels": "above 0.50 eV and below 3.20 eV", "formation_energy_in_r2scan_ev": -0.04, "correction_included_in_hse06_ev": 0.46, "bonds_of_the_added_Cu": "N at 2.04, N at 2.08, N at 2.34 Å", "unpaired_electrons_tried_in_either_method": [0, 2], "starts": {"HSE06": 1, "r²SCAN": 16}, "largest_force_ev_per_angstrom": 0.019, "relaxed_positions_of_atoms_that_moved_over_0.15_angstrom": {"Cu111": [2.46, 2.19, 5.3]}}, {"charge": "0", "unpaired_electrons": 1, "carriers": "on or beside the defect", "formation_energy_in_r2scan_ev": 2.67, "bonds_of_the_added_Cu": "N at 2.27, N at 2.31, N at 2.34, Si at 2.82 Å", "atoms_with_most_spin": [{"atom": "Cu111", "spin": 0.35}, {"atom": "Si109", "spin": 0.18, "from_the_added_atom_angstrom": 2.8, "bonds": "O at 1.67, N at 1.75, N at 1.76, N at 1.85, Cu at 2.82 Å"}], "unpaired_electrons_tried_in_either_method": [1], "starts": {"HSE06": 2, "r²SCAN": 20}, "largest_force_ev_per_angstrom": 0.02, "relaxed_positions_of_atoms_that_moved_over_0.15_angstrom": {"Si109": [1.28, 0.46, 7.67], "Cu111": [2.2, 2.04, 5.52]}}, {"charge": "−1", "unpaired_electrons": 0, "carriers": "on or beside the defect", "lowest_of_the_charges_tried_at_fermi_levels": "above 3.20 eV", "formation_energy_in_r2scan_ev": 4.84, "correction_included_in_hse06_ev": 0.03, "bonds_of_the_added_Cu": "N at 2.07, Si at 2.25, N at 2.43 Å", "other_minima": [{"uncorrected_energy_over_this_in_hse06_ev": 0.32, "unpaired_electrons": 0}], "unpaired_electrons_tried_in_either_method": [0], "starts": {"HSE06": 2, "r²SCAN": 23}, "largest_force_ev_per_angstrom": 0.033, "relaxed_positions_of_atoms_that_moved_over_0.15_angstrom": {"N13": [0.14, 10.71, 9.69], "N27": [0.08, 2.12, 4.24], "O55": [2.37, 2.9, 10.8], "Si94": [10.04, 10.31, 8.56], "Si105": [1.44, 1.68, 10.12], "Si109": [1.53, 0.79, 7.04], "Cu111": [2.32, 2.01, 5.34]}}]}